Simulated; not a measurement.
{"formula": "CsNaLaCl5", "space_group": "C2/c", "property": "effective masses", "method": {"name": "r²SCAN+rVV10 without spin–orbit coupling or phonons, as the bare bands' conductivity masses, averaged over each edge's carriers at 300 K", "program": "The DFT code and BoltzTraP2 26.3.1"}, "notes": ["A carrier's mass is the harmonic mean over directions.", "The distance to the next band is the least at one k-point, among the states within 0.1 eV of the edge.", "A density-of-states mass gives the effective density of states at 300 K, and can lie under the conductivity mass where a band isn't parabolic.", "Values are capped at 50 mₑ. A heavier mass is only rough, and the interpolation's noise can make it far too light.", "Coordinates of k are in the reciprocal axes of the conventional cell.", "The remaining notes are on the crystal's structure and ground state.", "The gap of a halide in r²SCAN+rVV10 is typically 25 to 35% too narrow, by our tests."], "caution": "Some of these results are doubtful; see the notes after them.", "values": {"electron_mass_mₑ": "over 50", "electron_masses_by_direction_mₑ": {"along c": 26, "normal to the bc plane": "over 50", "along b": "over 50"}, "electron_density_of_states_mass_mₑ": 43, "effective_density_of_conduction_states_at_300_K_per_cm3": 7.1e+21, "conduction_bottom_at": "zone-boundary point k = (0.5, 0.5, 0)", "distance_to_the_next_conduction_band_eV": 0.0, "hole_mass_mₑ": 8.7, "hole_masses_by_direction_mₑ": {"at 14° from a": 5.5, "along b": 7.5, "at 14° from the normal to the ab plane": 33}, "hole_density_of_states_mass_mₑ": 11, "effective_density_of_valence_states_at_300_K_per_cm3": 9.5e+20, "valence_top_at": "zone-boundary point k = (0.5, 0.5, −0.5)", "distance_to_the_next_valence_band_eV": 0.0}, "structure": {"cell": {"a": 8.777, "b": 13.032, "c": 10.219, "beta": 106.81}, "sites": [["Cs", "4e", 0, 0.3504, 0.25], ["Na", "4e", 0, 0.6762, 0.25], ["La", "4a", 0, 0, 0], ["Cl", "4e", 0, 0.087, 0.25], ["Cl", "8f", 0.1046, 0.1937, 0.5972], ["Cl", "8f", 0.1843, 0.4395, 0.9535]], "relaxed_in": "r²SCAN+rVV10", "starting_structure": "a calculated one from the Alexandria database"}, "ground_state": {"method": "r²SCAN+rVV10", "program": "dft", "energy_above_hull_meV_per_atom": 99, "magnetic_order": "none"}, "notes_on_the_results": {"notes": ["Electrons, whose edge lies at the zone-boundary point k = (0.5, 0.5, 0): 26.4 mₑ along c, 2200 normal to the bc plane and 2700 along b, with a harmonic mean of 77. Their density-of-states mass, with all bands and valleys, is 42.9 mₑ. At the edge's own wavevector, the next band lies 0.01 eV higher. Among the states within 0.1 eV of the edge, that vertical distance falls to zero.", "The valence band comes within 0.02 eV of its top at the zone-boundary point k = (0.5, 0.5, 0) too.", "HSE06 puts the conduction bottom at Γ, so the electrons' masses may differ from these."], "on_the_method": {"known_error": "We have no test on bands as narrow as its electrons' and holes', whose masses depend strongly on the functional, and whose real carriers often hop as small polarons."}}, "run_times": {"this_property": ["r²SCAN+rVV10 single point with band energies, 5 runs (16 atoms, 18 k-points): from 15 s (bands at 33 k-points) to 44 s (bands at 189 k-points) on 16 vCPUs, summing to 2.2 min.", "BoltzTraP2, band interpolation and Boltzmann transport (16 atoms, 28 bands, 415 irreducible k-points): 12 s on 4 vCPUs (AMD EPYC).", "Together these used 36 vCPU-minutes."]}}